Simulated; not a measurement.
{"formula": "Cu3SbSe3", "space_group": "Pnma", "property": "the band gap in LAK, TASK, mTASK or HLE17, semilocal stand-ins for a hybrid", "method": {"name": "a meta-GGA made for gaps, starting from the crystal as relaxed in r²SCAN", "program": "VASP 6.6.1", "settings": {"functional": "LAK"}, "run_in": "LAK", "in_general": "Each meta-GGA is self-consistent on the ground state's structure and magnetic order, without spin–orbit coupling. Against measured gaps, our mean signed errors for s–p semiconductors and for insulators over 4.5 eV were: TASK +0.1 and −0.5 eV, mTASK +0.4 and +0.5, LAK −0.2 and −2.4, HLE17 −0.3 and −1.7, and r²SCAN −0.6 and −2.5. All were low for oxides with empty d shells, and TASK averaged −0.7 in oxides and fluorides. VASP gives the levels, and our own scripts find the band edges. Any check in GPAW calls Libxc through a wrapper of our own for LAK and HLE17, and makes some of its PAW files afresh."}, "structure": {"cell": {"a": 8.017, "b": 10.604, "c": 6.829}, "sites": [["Cu", "4c", 0.209, 0.25, 0.0532], ["Cu", "8d", 0.1034, 0.0508, 0.2269], ["Sb", "4c", 0.2472, 0.25, 0.6165], ["Se", "4c", 0.0089, 0.25, 0.3555], ["Se", "8d", 0.1576, 0.0598, 0.8449]], "relaxed_in": "r²SCAN", "starting_structure": "a measured one from the Crystallography Open Database"}, "values": {"band_gap_in_LAK_in_eV": 0.87, "excess_of_the_least_direct_gap_over_the_band_gap_in_LAK_in_eV": 0.18}, "notes_on_the_results": {"notes": ["Band gap in LAK, by VASP, on the structure that r²SCAN gave: 0.87 eV, indirect, from Γ to the zone-boundary point k = (0, 0.5, 0.5). The least direct gap is 1.05 eV, at a point near k = (0.13, 0, 0). Here k is in the reciprocal axes of the conventional cell.", "Band gap in r²SCAN itself, by our DFT code in the ground state: 0.73 eV, indirect, from Γ to the zone-boundary point k = (0, 0.5, 0.5)."]}, "run_times": {"this_calculation": ["VASP, LAK ground state and band-edge search (28 atoms, 36 k-points): 76 min on 16 vCPUs (AMD EPYC)."]}}